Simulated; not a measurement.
{"property": "adsorption energy", "adsorbate": "CoCp2", "adsorbate_name": "bis(cyclopentadienyl)cobalt", "adsorbate_formula": "C10H10Co", "surface": "bare W(110)", "series": ["Adsorption of compounds of Co on bare W(110), changing the ligands", "Adsorption of the compounds MCp2 on bare W(110), changing the central atom M", "Adsorption of CoCp2 on the close-packed faces of bare metals, changing the metal", "Adsorption of CoCp2 on the metals, nitrides and oxides that meet in selective deposition, changing the surface"], "definition": "The energy of the slab with one adsorbate, less those of the relaxed clean slab and the free adsorbate, so that a negative one means binding. It has no zero-point, thermal or spin–orbit term.", "method": "Plane-wave PAW DFT, with a dipole correction and Gaussian smearing of 0.2 eV, extrapolated to none. r²SCAN+rVV10 relaxed the slabs at a cutoff of 570 eV with a Γ-centred 3×3 mesh. rev-vdW-DF2 and vdW-DF2 each relaxed the lowest structure and its references again, with no search of its own (so a looser form may be lower in it) and with the slab scaled to its own lattice, at 510 eV (570 for vdW-DF2). The free adsorbate is in a box, at Γ with 0.01 eV of smearing, relaxed from a conformer that the learned potential OrbMol chose. The DFT code's cutoffs are the middle of a smooth edge, and its single points have its search for lower electronic states. Its runs with the adsorbate are spin-polarised, with a free moment.", "slab": "The slab was cut from the bulk crystal, with 4 atomic layers. The lowest 2 are held at the bulk's places. Its cell has 64 W, and one adsorbate on one side, which is 0.88 per nm².", "search": "The learned potential PET-MAD with D3 and another learned potential proposed poses from 240 starts and 48 further moves. DFT took a few steps in 14 trials, and went on to relax 2. The search was for the whole molecule, and didn't look for its reactions, whose products may lie much lower. A further search with PET-MAD, from 80 more starts, let the molecule's ligands slip on its metal, and DFT's trials include its best whole poses. Starts were put in contact, so a barrier may lie between the gas and a structure here.", "known_errors": "Against 16 measured energies of NH₃ and small organic molecules on Cu, Ag, Au and Pt, r²SCAN+rVV10 failed our check. It missed them by 0.22 eV on average (31% of their mean), always binding too strongly, and changes between like cases by 0.22 eV (42%). The other methods' errors in the energies were 11% in rev-vdW-DF2, 34% in vdW-DF2 and 55% in RPBE (4 cases). None of those adsorbates had Co. Against the RPA on its own structures, on Cu, Ru, Mo and TiN, r²SCAN+rVV10 bound molecules more strongly by 0.42 eV on average (44%, in 38 cases), and atoms and radicals by 0.45 eV (12%, in 17). rev-vdW-DF2 did so by 21% and 13%. In 70 random cases, two searches that were at least as thorough as this one differed by over 0.05 eV in five (by up to 1.2 eV, or about 50%), and in a sixth only one of them found a minimum with the molecule whole. So a lower structure is missed in a few per cent or more. In 25 cases, 1.3 to 2 times the area moved the energy by 0.02 eV on average (1%), and 0.19 at most. On ten metallic faces two more held layers moved CO's and O's energies by 0.06 eV on average (2%), and by 0.13 at most.", "notes": ["A ligand has slipped or loosened, so that 3 of the molecule's 10 Co–C bonds are still near a normal length."], "doubts": ["Some of these results are doubtful; see the notes after them."], "adsorption_energy_eV": {"r²SCAN+rVV10": -5.05, "rev-vdW-DF2": -4.76, "vdW-DF2": -2.33}, "agreement": "The 3 functionals agree on the sign. They span 2.72 eV, or 54% of r²SCAN+rVV10's value.", "in_r²SCAN+rVV10": {"geometry": {"about": "A bond here is a distance within 0.4 Å of the sum of two covalent radii, or 0.3 Å with H.", "binding": "Its Co is bonded to 4 W of the surface; 6 of its C are each bonded to 1 W of the surface; 2 of its C are each bonded to 2 W of the surface; 1 of its C is bonded to 3 W of the surface; 1 of its H is bonded to 1 W of the surface. Within the adsorbate 6 Co–C bonds opened.", "bonds_to_the_surface": {"adsorbate Co (which had bonds to 10 C) to surface W": {"ang": [2.38, 2.41, 2.79, 2.84], "bond_index_ICOBI": [0.46, 0.51, 0.23, 0.3]}, "adsorbate C (which had bonds to 2 C, 1 H and 1 Co) to surface W": {"ang": [2.14, 2.17, 2.23, 2.27, 2.33, 2.41, 2.41, 2.45, 2.5, 2.52, 2.55, 2.63, 2.66], "bond_index_ICOBI": [0.53, 0.51, 0.42, 0.47, 0.33, 0.3, 0.29, 0.31, 0.2, 0.2, 0.22, 0.22, 0.15]}, "adsorbate H (which had bonds to 1 C) to surface W": {"ang": [2.2], "bond_index_ICOBI": [0.05]}}, "height_of_its_lowest_Co_over_the_outermost_W_ang": 1.78, "its_most_changed_bonds_free_and_adsorbed_ang": {"Co–C": [[2.054, 4.502], [2.109, 4.441], [2.123, 3.271], [2.054, 3.185]], "C–C": [[1.414, 1.522], [1.405, 1.5], [1.436, 1.524], [1.442, 1.501]], "C–H": [[1.08, 1.124], [1.078, 1.109], [1.078, 1.103], [1.079, 1.099]]}, "largest_move_in_the_slab_but_for_H_ang": {"W": 0.17}, "shortest_distance_to_its_periodic_images_ang": 3.11}, "parts_of_the_energy_eV": {"straining_the_slab": 0.57, "straining_the_adsorbate": 7.88, "between_its_periodic_images_without_the_slab": -0.01, "joining_the_two_in_those_shapes": -13.49}, "rVV10's_term_within_the_whole_eV": -1.22, "bader_charges_e": {"net_on_the_adsorbate's_atoms": -2.31, "at_its_closest_bonds_before_and_after": {"adsorbate Co (which had bonds to 10 C)": [0.79, 0.1], "adsorbate H (which had bonds to 1 C)": [0.04, 0.0], "adsorbate C (which had bonds to 2 C, 1 H and 1 Co)": [-0.13, -0.24], "surface W": [-0.06, 0.38]}}, "dipole_of_the_free_adsorbate_debye": 0.04, "work_function_clean_and_covered_eV": [4.99, 3.63], "d_band_centre_of_the_clean_site_from_the_fermi_level_eV": {"W": 0.0}, "moments_muB": {"free_adsorbate": 1.0, "clean_slab": 0.0, "slab_with_the_adsorbate": 1.01, "of_which_on_the_adsorbate_by_hirshfeld": 1.07, "largest_on_an_atom_of_the_slab": {"W": -0.07}}, "other_relaxed_structures": [{"binding": "Its Co is bonded to 3 W of the surface; 2 of its C are each bonded to 2 W of the surface; 4 of its C are each bonded to 1 W of the surface; 1 of its C is bonded to 3 W of the surface; 3 of its H are each bonded to 1 W of the surface. Within the adsorbate 3 Co–C bonds opened.", "closest_bonds": ["adsorbate Co (which had bonds to 10 C) to surface W, 2.56 Å", "adsorbate Co (which had bonds to 10 C) to surface W, 2.57 Å"], "moment_muB": 0.0, "energy_from_the_same_zero_eV": -3.87}], "structure": {"about": "In Å, from the slab's nearest atom, with z along the outward normal.", "cell_ang": [[10.951, 0.0, 0.0], [-3.65, 10.325, 0.0], [0.0, 0.0, 28.0]], "adsorbate": ["Co 2.73 3.88 1.72", "C 0.96 5.42 2.47", "C 1.23 6.69 1.76", "C 2.73 6.90 1.88", "C 3.27 5.69 2.60", "C 2.14 5.00 3.19", "H -0.04 5.14 2.78", "H 0.57 7.54 2.07", "H 3.05 7.84 2.36", "H 4.23 5.75 3.09", "H 2.13 4.51 4.15", "C 0.04 0.30 2.12", "C 1.35 -0.33 2.10", "C 2.39 0.71 2.11", "C 1.72 2.05 2.16", "C 0.28 1.72 1.80", "H -0.77 -0.04 2.76", "H 1.52 -1.32 2.51", "H 3.31 0.56 2.66", "H 1.79 2.56 3.13", "H -0.51 2.43 2.14"], "nearest_atoms_of_the_slab": ["W 0.00 0.00 0.00", "W 2.82 7.82 -0.08", "W 0.04 7.73 -0.05", "W 1.82 2.54 -0.02", "W 2.78 -0.04 0.01", "W -0.93 2.61 -0.09", "W 0.92 5.15 0.03", "W 3.76 5.27 0.04", "W 4.59 2.65 -0.05", "W 0.98 -2.60 -0.11", "W -1.79 5.17 -0.10", "W -2.73 0.04 -0.12", "W 5.55 7.79 -0.14", "W 5.50 0.06 -0.12", "W -3.64 2.62 -0.09"]}}, "as_the_other_functionals_relaxed_it": {"rev-vdW-DF2": {"lattice_longer_by_percent": 0.3, "binding": "Its Co is bonded to 4 W of the surface; 5 of its C are each bonded to 1 W of the surface; 4 of its C are each bonded to 2 W of the surface; 1 of its H is bonded to 1 W of the surface. Within the adsorbate 6 Co–C bonds opened.", "bond_from_its_Co_to_W_ang": 2.37}, "vdW-DF2": {"lattice_longer_by_percent": 2.7, "binding": "Its Co is bonded to 4 W of the surface; 5 of its C are each bonded to 1 W of the surface; 2 of its C are each bonded to 2 W of the surface. Within the adsorbate 7 Co–C bonds opened.", "bond_from_its_Co_to_W_ang": 2.32}}, "orbital_levels_from_the_vacuum_eV": {"about": "An empty level within 1.2 eV of the vacuum is left out.", "r²SCAN+rVV10": {"free_adsorbate": {"highest_filled": -3.04, "lowest_empty": -2.17}}}, "notes_on_the_results": {"doubts": ["It counts as whole, but has 6 Co–C bonds stretched by over 18%, and so has gone part of the way to a reaction."]}, "runs_below": "They are those on the slab with its adsorbate, and any that ran out of memory. The references' had like inputs, and are left out with their warnings. The first steps were stopped after six on purpose, which the DFT code can call a failure.", "run_times": ["relaxations with a learned potential, and not DFT (85 atoms): 37 s on one shared H100.", "search for poses with the learned potential PET-MAD-S 1.6.0 and D3, 2 runs (85 atoms): 889 to 1,083 s each on 16 vCPUs (AMD EPYC).", "r²SCAN+rVV10 first steps from several poses in the DFT code, 4 runs (85 atoms): 1,428 to 3,386 s each on 16 vCPUs (AMD EPYC).", "r²SCAN+rVV10 relaxation, 2 runs (85 atoms): 675 to 1,889 s each on 16 vCPUs (AMD EPYC, Intel Xeon).", "run in the DFT code that needed more memory: 676 s on 16 vCPUs (AMD EPYC).", "r²SCAN+rVV10 single point (85 atoms): 504 s on 32 vCPUs (AMD EPYC).", "r²SCAN+rVV10 single point (85 atoms): 1,156 s on 8 vCPUs (Intel Xeon).", "run in the DFT code that needed more memory: 329 s on 8 vCPUs (AMD EPYC).", "rev-vdW-DF2 relaxation (85 atoms): 815 s on 16 vCPUs (AMD EPYC).", "rev-vdW-DF2 single point (85 atoms): 129 s on 8 vCPUs (AMD EPYC).", "vdW-DF2 relaxation (85 atoms): 2,595 s on 16 vCPUs (Intel Xeon).", "vdW-DF2 single point (85 atoms): 105 s on 16 vCPUs (AMD EPYC)."]}